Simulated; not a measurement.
{"formula": "Sr2ZnPtO6", "space_group": "R-3", "property": "plasma frequency and Fermi velocity", "method": {"name": "r²SCAN", "program": "The DFT code and BoltzTraP2 26.3.1", "known_error": "In our tests on 28 metals, its plasma frequencies missed the measured ones by 13% in the median and were mostly too high, most of all in the magnets Fe and FeSn, at 1.7 and 2.6 times the measured."}, "notes": ["BoltzTraP2 interpolated the bands from 2314 irreducible k-points. The sums over the Fermi surface are at 300 K, without spin–orbit coupling. The plasma frequency is Drude's, unscreened. All electrons are taken to have one mean free path λ, which isn't calculated. Correlations that make electrons heavier are left out.", "These are the figures of the magnetic order that is given, and can change much with that order.", "The remaining notes are on the crystal's structure and ground state.", "Without a U, r²SCAN can turn an insulating oxide or halide with moments into a metal.", "The magnetic orders were compared without spin–orbit coupling, which is strong on Pt, and can change which is lowest.", "r²SCAN can give a metal moments that are too large, or that the real one lacks, and can choose the wrong order."], "caution": "The crystal's structure or ground state is in some doubt; see the notes after the results.", "values": {"plasma_frequency_eV": 1.47, "rms_fermi_velocity_1e5_m_per_s": 1.72, "resistivity_times_mean_free_path_1e-16_ohm_m2": 42.8, "lowest_plasma_frequency_eV": 1.37, "highest_plasma_frequency_eV": 1.65, "resistivity_times_mean_free_path_along_best_axis_1e-16_ohm_m2": 34.3, "resistivity_times_mean_free_path_along_worst_axis_1e-16_ohm_m2": 49.0, "spin_polarisation_of_current_percent": -100}, "structure": {"cell": {"a": 5.643, "c": 13.498}, "sites": [["Sr", "6c", 0, 0, 0.2498], ["Zn", "3a", 0, 0, 0], ["Pt", "3b", 0, 0, 0.5], ["O", "18f", 0.0101, 0.4522, 0.2488]], "relaxed_in": "r²SCAN", "starting_structure": "a calculated one from the Open Quantum Materials Database"}, "ground_state": {"method": "r²SCAN", "program": "dft", "energy_above_hull_meV_per_atom": 34, "magnetic_order": "ferromagnetic"}, "notes_on_the_results": {"notes": ["The plasma frequency is 1.37 eV in the ab plane and 1.65 along c, with a root mean square of 1.47.", "The resistivity times λ is 49.0 × 10⁻¹⁶ Ω m² in the ab plane and 34.3 along c, with a harmonic mean of 42.8.", "The mean plasma frequency is 0.03 eV for the majority spin and 1.47 eV for the minority spin, which add in squares. In these sums the two spins have 0.00 and 0.35 states per eV and atom. With one relaxation time, the current's spin polarisation is 100%, in favour of the minority spin.", "The remaining notes are on the crystal's structure and ground state.", "By the formula's charges, its Pt has four 5d electrons, and in an octahedron spin–orbit coupling usually leaves such an ion with no moment (J = 0). So the real crystal may well have no moments on Pt, and no order of them. In our tests K₂OsBr₆ and Ba₂YIrO₆ kept their moments even with the coupling, though both are really non-magnetic (Warzanowski et al., doi:10.1103/PhysRevB.108.125120, 2023; and Hammerath et al., arXiv:1707.06027, 2017)."]}, "run_times": {"this_property": ["r²SCAN single point with band energies, 9 runs (10 atoms, 784 k-points, spin-polarised): from 18 s (bands at 112 k-points) to 53 s (bands at 772 k-points) on 16 vCPUs (AMD EPYC), summing to 5.1 min.", "BoltzTraP2, band interpolation and Boltzmann transport, 4 runs (10 atoms, 6 bands): from 5 s (112 irreducible k-points) to 29 s (2,314 irreducible k-points) on 4 vCPUs (AMD EPYC), summing to 50 s.", "Together these used 85 vCPU-minutes."]}}